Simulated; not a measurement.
{"series": "Si in the voids of amorphous equal alloys of Ru", "what_changes": "the other metal", "about": "These values are gathered from the members' own records, and the series may have further members that aren't given here. A pair of members is compared in the methods that have both. The methods disagree on it if two put it in opposite orders, each by more than any stated margin, and it's otherwise too close to tell if one is within that margin. Signs are counted likewise. A percentage is null where the mean size is within the margin. Agreement between methods doesn't show that they're right.", "quantities": [{"quantity": "the mean solution energy of an extra atom that was put into a void, against its element, in eV", "methods_and_checks": ["Plane-wave PAW DFT, on paths that a learned potential proposed, in cells of 100 to 120 atoms that learned potentials quenched. The other methods are single points on them, and PBEsol's and RPBE's are scaled to their own volumes. This missed its check. In 16 scored cases in glasses of metals alone, the main method's mean barrier was on average 48% from the measured activation energy of diffusion (Hahn et al., 1987; Dörner and Mehrer, 1991; Sharma et al., 1994; Faupel et al., 2003; Rigoni et al., 2024), and too low in all, where our mark was 20%. So these single hops' barriers and rates shouldn't be taken for those of long-range diffusion. Changes between guests in one glass were off by a mean of 0.18 eV, or 65% of their measured size, and 8 of the 8 over 0.3 eV had the right sign. Ag's mean barrier in CuZr was 32% over a doubtful measurement that we had set aside beforehand. No solution energy was checked. Sites differ, so in nitrides and carbides a case's mean solution energy has a standard error of about 0.24 eV (34% of its typical size), and its mean barrier one of 0.23 eV (18%). In other hosts those are 0.16 eV (26%) and 0.18 eV (16%)."], "members": [{"member": "amorphous Ru₅₀Ti₅₀", "note": "5 of 6 places gave a value. In 2 of 6 places it took a host atom's site. Its record has doubts on 1 of 6 places.", "r²SCAN": -1.07, "PBEsol": -1.3, "RPBE": -1.06}, {"member": "amorphous Ru₅₀Zr₅₀", "note": "In 2 of 6 places it took a host atom's site. Its record has doubts on 1 of 6 places.", "r²SCAN": -1.25, "PBEsol": -1.38, "RPBE": -1.18}], "agreement": {"margin": 0.05, "all methods": {"on_each_member's_sign": {"agree": 2, "disagree": 0}, "on_each_pair's_order": {"agree": 1, "disagree": 0}}, "PBEsol against r²SCAN": {"on_each_member's_sign": {"agree": 2, "disagree": 0}, "on_each_pair's_order": {"agree": 1, "disagree": 0}, "mean_difference": -0.18, "mean_absolute_difference_as_percent_of_the_mean_size": 15.5, "mean_absolute_difference_in_changes_between_members_as_percent_of_their_mean_size": 55.6}, "RPBE against r²SCAN": {"on_each_member's_sign": {"agree": 2, "disagree": 0}, "on_each_pair's_order": {"agree": 1, "disagree": 0}, "mean_difference": 0.04, "mean_absolute_difference_as_percent_of_the_mean_size": 3.4, "mean_absolute_difference_in_changes_between_members_as_percent_of_their_mean_size": 33.3}}}, {"quantity": "the mean barrier of the lowest single hop that was found from where it came to rest, in eV", "methods_and_checks": ["Plane-wave PAW DFT, on paths that a learned potential proposed, in cells of 100 to 120 atoms that learned potentials quenched. The other methods are single points on them, and PBEsol's and RPBE's are scaled to their own volumes. This missed its check. In 16 scored cases in glasses of metals alone, the main method's mean barrier was on average 48% from the measured activation energy of diffusion (Hahn et al., 1987; Dörner and Mehrer, 1991; Sharma et al., 1994; Faupel et al., 2003; Rigoni et al., 2024), and too low in all, where our mark was 20%. So these single hops' barriers and rates shouldn't be taken for those of long-range diffusion. Changes between guests in one glass were off by a mean of 0.18 eV, or 65% of their measured size, and 8 of the 8 over 0.3 eV had the right sign. Ag's mean barrier in CuZr was 32% over a doubtful measurement that we had set aside beforehand. No solution energy was checked. Sites differ, so in nitrides and carbides a case's mean solution energy has a standard error of about 0.24 eV (34% of its typical size), and its mean barrier one of 0.23 eV (18%). In other hosts those are 0.16 eV (26%) and 0.18 eV (16%)."], "members": [{"member": "amorphous Ru₅₀Ti₅₀", "note": "5 of 6 places gave a value. In 2 of 6 places it took a host atom's site. Its record has doubts on 1 of 6 places.", "r²SCAN": 0.98, "PBEsol": 1.01, "RPBE": 0.9}, {"member": "amorphous Ru₅₀Zr₅₀", "note": "In 2 of 6 places it took a host atom's site. Its record has doubts on 1 of 6 places.", "r²SCAN": 1.16, "PBEsol": 1.04, "RPBE": 1.04}], "agreement": {"margin": 0.05, "all methods": {"on_each_member's_sign": {"agree": 2, "disagree": 0}, "on_each_pair's_order": {"agree": 0, "disagree": 0, "too_close_to_tell": 1}}, "PBEsol against r²SCAN": {"on_each_member's_sign": {"agree": 2, "disagree": 0}, "on_each_pair's_order": {"agree": 0, "disagree": 0, "too_close_to_tell": 1}, "mean_difference": -0.045, "mean_absolute_difference_as_percent_of_the_mean_size": 7.0, "mean_absolute_difference_in_changes_between_members_as_percent_of_their_mean_size": 83.3}, "RPBE against r²SCAN": {"on_each_member's_sign": {"agree": 2, "disagree": 0}, "on_each_pair's_order": {"agree": 1, "disagree": 0}, "mean_difference": -0.1, "mean_absolute_difference_as_percent_of_the_mean_size": 9.3, "mean_absolute_difference_in_changes_between_members_as_percent_of_their_mean_size": 22.2}}}, {"quantity": "the mean energy at that hop's top, against the guest's element, in eV", "methods_and_checks": ["Plane-wave PAW DFT, on paths that a learned potential proposed, in cells of 100 to 120 atoms that learned potentials quenched. The other methods are single points on them, and PBEsol's and RPBE's are scaled to their own volumes. This missed its check. In 16 scored cases in glasses of metals alone, the main method's mean barrier was on average 48% from the measured activation energy of diffusion (Hahn et al., 1987; Dörner and Mehrer, 1991; Sharma et al., 1994; Faupel et al., 2003; Rigoni et al., 2024), and too low in all, where our mark was 20%. So these single hops' barriers and rates shouldn't be taken for those of long-range diffusion. Changes between guests in one glass were off by a mean of 0.18 eV, or 65% of their measured size, and 8 of the 8 over 0.3 eV had the right sign. Ag's mean barrier in CuZr was 32% over a doubtful measurement that we had set aside beforehand. No solution energy was checked. Sites differ, so in nitrides and carbides a case's mean solution energy has a standard error of about 0.24 eV (34% of its typical size), and its mean barrier one of 0.23 eV (18%). In other hosts those are 0.16 eV (26%) and 0.18 eV (16%)."], "members": [{"member": "amorphous Ru₅₀Ti₅₀", "note": "5 of 6 places gave a value. In 2 of 6 places it took a host atom's site. Its record has doubts on 1 of 6 places.", "r²SCAN": -0.09, "PBEsol": -0.29, "RPBE": -0.16}, {"member": "amorphous Ru₅₀Zr₅₀", "note": "In 2 of 6 places it took a host atom's site. Its record has doubts on 1 of 6 places.", "r²SCAN": -0.08, "PBEsol": -0.34, "RPBE": -0.13}], "agreement": {"margin": 0.05, "all methods": {"on_each_member's_sign": {"agree": 2, "disagree": 0}, "on_each_pair's_order": {"agree": 0, "disagree": 0, "too_close_to_tell": 1}}, "PBEsol against r²SCAN": {"on_each_member's_sign": {"agree": 2, "disagree": 0}, "on_each_pair's_order": {"agree": 0, "disagree": 0, "too_close_to_tell": 1}, "mean_difference": -0.23, "mean_absolute_difference_as_percent_of_the_mean_size": 270.6, "mean_absolute_difference_in_changes_between_members_as_percent_of_their_mean_size": null}, "RPBE against r²SCAN": {"on_each_member's_sign": {"agree": 2, "disagree": 0}, "on_each_pair's_order": {"agree": 0, "disagree": 0, "too_close_to_tell": 1}, "mean_difference": -0.06, "mean_absolute_difference_as_percent_of_the_mean_size": 70.6, "mean_absolute_difference_in_changes_between_members_as_percent_of_their_mean_size": null}}}]}